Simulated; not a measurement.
{"formula": "Sr4TiRuO8", "space_group": "Cmmm", "property": "phonon spectrum", "method": {"name": "harmonic phonons by finite displacements in r²SCAN", "program": "The DFT code for the forces and phonopy 4.13 for the interpolation, with our own scripts for the force constants and sums", "known_error": "In our tests of r²SCAN on magnetic insulators, mostly with a U, the highest optical frequency at Γ, without any longitudinal shift, was typically 1% from the measured one and at worst 35% (17 crystals), and the entropy, which lacks the spins' part, up to 22% too low (4)."}, "notes": ["The force constants are from frozen waves at 6 distinct wavevectors, on a superlattice that is at least 11 Å across.", "The sums over the modes are given whether or not the crystal survives to each temperature, and leave out anharmonicity, thermal expansion and the spins' part.", "An instability between the calculated wavevectors could be missed, as could a weak one to a uniform strain.", "The Debye temperature is that of a Debye spectrum with the same mean frequency, and can lie far from the usual one, which rests on the sound waves.", "The dispersion's lines are in the reciprocal axes of the conventional cell, and run from Γ up to the wave that doubles the primitive cell. A point with * is interpolated, which is least sure for the lowest branches, and can make a real mode imaginary. Without the LO–TO splitting, its longitudinal modes may be too low at ζ = 0, and any interpolated point is less sure.", "Wavevectors q are in the reciprocal axes of the conventional cell. After ≡ comes the shortest equivalent one.", "The remaining notes are on the crystal's structure and ground state.", "r²SCAN can choose the wrong magnetic order, or give one to a crystal that really has none."], "caution": "Some of these results are doubtful; see the notes after them.", "values": {"has_imaginary_modes": false, "highest_frequency_cm-1": 792, "optical_frequencies_at_gamma_cm-1": [76, 99, 106, 110, 111, 118, 140, 144, 145, 146, 148, 172, 194, 201, 205, 211, 233, 233, 235, 250, 266, 272, 316, 360, 363, 374, 377, 386, 392, 398, 424, 466, 487, 496, 574, 576, 586, 660, 792], "frequencies_at_zone_boundary_cm-1": {"q = (1, 0, 0) ≡ (0, 1, 0)": [69, 69, 76, 88, 90, 98, 107, 122, 139, 145, 146, 146, 148, 149, 165, 173, 180, 205, 210, 212, 217, 252, 264, 264, 272, 315, 359, 363, 377, 385, 392, 398, 425, 445, 459, 471, 502, 574, 576, 626, 660, 783], "q = (0, 0, 1/2)": [76, 86, 87, 88, 104, 113, 116, 116, 120, 130, 163, 172, 176, 181, 182, 183, 200, 214, 244, 244, 245, 249, 264, 269, 306, 319, 336, 347, 352, 356, 385, 403, 413, 431, 450, 496, 518, 560, 612, 642, 642, 779], "q = (1/2, 1/2, 0)": [80, 84, 90, 98, 109, 112, 118, 118, 130, 145, 159, 164, 169, 177, 179, 180, 194, 209, 231, 232, 247, 252, 264, 273, 304, 317, 329, 348, 356, 381, 383, 409, 416, 435, 465, 477, 545, 551, 611, 641, 644, 778], "q = (1, 0, 1/2) ≡ (0, 1, 1/2)": [80, 83, 103, 104, 107, 113, 117, 124, 150, 151, 155, 158, 166, 166, 172, 180, 187, 213, 220, 223, 245, 255, 259, 281, 308, 315, 323, 351, 360, 378, 406, 415, 420, 429, 476, 503, 504, 568, 612, 642, 643, 777], "q = (1/2, 1/2, 1/2)": [85, 96, 102, 103, 106, 107, 119, 126, 142, 145, 146, 148, 162, 163, 166, 186, 201, 241, 242, 246, 256, 260, 271, 280, 281, 313, 317, 350, 359, 385, 386, 387, 422, 432, 488, 488, 529, 534, 578, 580, 669, 778]}, "dispersion_cm-1": {"(ζ, 0, 0)": {"ζ = 0": [0, 0, 0, 76, 99, 106, 110, 111, 118, 140, 144, 145, 146, 148, 173, 194, 201, 205, 211, 233, 233, 235, 250, 266, 272, 316, 360, 363, 373, 377, 386, 392, 398, 424, 466, 487, 496, 574, 576, 586, 660, 792], "ζ = 1/2*": [75, 86, 89, 106, 107, 108, 116, 117, 125, 153, 156, 163, 171, 173, 182, 183, 199, 208, 223, 244, 246, 249, 262, 275, 304, 317, 330, 348, 357, 376, 381, 398, 428, 435, 461, 481, 545, 552, 611, 641, 644, 779], "ζ = 1": [69, 69, 76, 88, 90, 98, 107, 122, 139, 145, 146, 146, 148, 149, 165, 173, 180, 205, 210, 212, 217, 252, 264, 264, 272, 315, 359, 363, 377, 385, 392, 398, 425, 445, 459, 471, 502, 574, 576, 626, 660, 783]}, "(0, ζ, 0)": {"ζ = 0": [0, 0, 0, 76, 99, 106, 110, 111, 118, 140, 144, 145, 146, 148, 173, 194, 201, 205, 211, 233, 233, 235, 250, 266, 272, 316, 360, 363, 373, 377, 386, 392, 398, 424, 466, 487, 496, 574, 576, 586, 660, 792], "ζ = 1/2*": [41, 42, 86, 89, 89, 102, 104, 112, 113, 145, 145, 145, 148, 162, 169, 170, 186, 197, 216, 219, 241, 243, 263, 265, 266, 316, 359, 363, 380, 380, 396, 396, 404, 430, 462, 479, 500, 574, 576, 607, 660, 787], "ζ = 1": [69, 69, 76, 88, 90, 98, 107, 122, 139, 145, 146, 146, 148, 149, 165, 173, 180, 205, 210, 212, 217, 252, 264, 264, 272, 315, 359, 363, 377, 385, 392, 398, 425, 445, 459, 471, 502, 574, 576, 626, 660, 783]}, "(0, 0, ζ)": {"ζ = 0": [0, 0, 0, 76, 99, 106, 110, 111, 118, 140, 144, 145, 146, 148, 173, 194, 201, 205, 211, 233, 233, 235, 250, 266, 272, 316, 360, 363, 373, 377, 386, 392, 398, 424, 466, 487, 496, 574, 576, 586, 660, 792], "ζ = 1/4*": [47, 56, 88, 89, 100, 106, 107, 115, 125, 130, 154, 155, 161, 175, 186, 190, 203, 209, 211, 224, 242, 249, 260, 266, 288, 318, 356, 358, 362, 377, 382, 386, 399, 429, 459, 496, 506, 571, 588, 610, 655, 787], "ζ = 1/2": [76, 86, 87, 88, 104, 113, 116, 116, 120, 130, 163, 172, 176, 181, 182, 183, 200, 214, 244, 244, 245, 249, 264, 269, 306, 319, 336, 347, 352, 356, 385, 403, 413, 431, 450, 496, 518, 560, 612, 642, 642, 779]}}, "density_of_states": {"bin_width_cm-1": 40, "percent_of_modes": [0, 2, 15, 10, 12, 8, 9, 5, 5, 9, 6, 3, 4, 2, 4, 2, 2, 0, 0, 2]}, "mean_frequency_cm-1": 293, "mean_frequency_by_element_cm-1": {"Sr": 135, "Ti": 307, "Ru": 267, "O": 374}, "debye_temperature_of_the_mean_frequency_K": 562, "widest_gap_cm-1": 108, "branch_groups": [{"branches": 41, "range_cm-1": [0, 669], "kinetic_energy_percent": {"O": 56, "Sr": 29}}, {"branches": 1, "range_cm-1": [777, 792], "kinetic_energy_percent": {"O": 98}}], "zero_point_energy_meV_per_atom": 54.5, "vibrational_free_energy_meV_per_atom": {"50 K": 54, "100 K": 52, "200 K": 41, "298 K": 21, "600 K": -80, "1000 K": -269}, "vibrational_entropy_J_per_K_mol_atoms": {"50 K": 1.6, "100 K": 6.3, "200 K": 15.9, "298 K": 23.5, "600 K": 39.1, "1000 K": 51.4}, "isochoric_heat_capacity_J_per_K_mol_atoms": {"50 K": 3.9, "100 K": 10.1, "200 K": 17.3, "298 K": 20.6, "600 K": 23.6, "1000 K": 24.5}, "isochoric_specific_heat_at_298_K_J_per_g_K": 0.46, "mean_on_site_force_constant_N_per_m": {"Sr": 109, "Ti": 297, "Ru": 539, "O": 160}, "rms_displacement_along_one_axis_at_298_K_Å": {"Sr": 0.081, "Ti": 0.064, "Ru": 0.053, "O": 0.092}, "rms_displacement_along_one_axis_at_0_K_Å": {"Sr": 0.04, "Ti": 0.038, "Ru": 0.029, "O": 0.061}, "rms_displacement_by_axis_at_298_K_Å": {"Sr": {"a": 0.087, "b": 0.068, "c": 0.087}, "Ti": {"a": 0.058, "b": 0.074, "c": 0.058}, "Ru": {"a": 0.049, "b": 0.061, "c": 0.049}, "O": {"a": 0.094, "b": 0.088, "c": 0.094}}}, "structure": {"cell": {"a": 5.558, "b": 12.453, "c": 5.553}, "sites": [["Sr", "4i", 0, 0.3568, 0], ["Sr", "4j", 0, 0.1423, 0.5], ["Ti", "2a", 0, 0, 0], ["Ru", "2c", 0.5, 0, 0.5], ["O", "4i", 0, 0.1596, 0], ["O", "4j", 0, 0.3414, 0.5], ["O", "8o", 0.2461, 0, 0.2472]], "relaxed_in": "r²SCAN", "starting_structure": "a calculated one, made by putting other elements into a structure from the Materials Project or the Crystallography Open Database and relaxing it with the learned potential PET-OMat"}, "ground_state": {"method": "r²SCAN", "program": "dft", "energy_above_hull_meV_per_atom": 0, "magnetic_order": "antiferromagnetic"}, "notes_on_the_results": {"notes": ["With so small a gap the electrons are smeared by 0.15 eV, as a metal's are, which can put some of them across it.", "The band gap in r²SCAN is too small for Born charges, so the LO–TO splitting is left out near Γ, and the top of each band of modes may be too low. So may the highest frequency, and any gap between the bands may be too wide or not be real.", "The zone's boundary is listed only where a wave doubles the cell. The softest mode there has 59% of its kinetic energy on Sr, 17% on Ru and 14% on O, and moves the atoms mostly along c.", "The forces are those of its calculated antiferromagnetic order at 0 K.", "The remaining notes are on the crystal's structure and ground state.", "Without a U, the gap in r²SCAN of a compound with moments on an open d shell can be several times too narrow.", "The ground state leaves out spin–orbit coupling, which is strong on Ru, and can change or remove the moments, and with them the order and any gap."]}, "run_times": {"this_property": ["r²SCAN single point, 65 runs (spin-polarised): from 26 s (28 atoms, 128 k-points) to 2.9 min (56 atoms, 64 k-points) on 16 vCPUs, summing to 1.8 h.", "phonopy, phonon spectrum and thermal properties from given force constants (14 atoms): 2 s on 4 vCPUs (AMD EPYC).", "phonopy, phonon density of states from given force constants (14 atoms): 2 s on 4 vCPUs (AMD EPYC).", "phonopy, phonon dispersion from given force constants (14 atoms): 2 s on 4 vCPUs (AMD EPYC).", "Together these used 29 vCPU-hours."]}}